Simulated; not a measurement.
{"formula": "CuCd2InS4", "space_group": "I-42m", "property": "phonon spectrum", "method": {"name": "harmonic phonons by finite displacements in r²SCAN", "program": "The DFT code for the forces and phonopy 4.13 for the interpolation, with our own scripts for the force constants and sums", "known_error": "In our tests of r²SCAN on insulators without moments, the highest optical frequency at Γ, without any longitudinal shift, was typically 1.3% from the measured one (91 crystals) and the entropy at 298 K 1.2% (62), with nine in ten within about 6 and 4%, but one soft polar mode was 30% too low."}, "notes": ["The force constants are from frozen waves at 4 distinct wavevectors, on a superlattice that is at least 11 Å across.", "The LO–TO splitting is from Born charges and ε∞ found by perturbation theory with r²SCAN.", "The optical frequencies at Γ are without the shift of the longitudinal modes.", "The sums over the modes are given whether or not the crystal survives to each temperature, and leave out anharmonicity and thermal expansion.", "An instability between the calculated wavevectors could be missed, as could a weak one to a uniform strain.", "The Debye temperature is that of a Debye spectrum with the same mean frequency, and can lie far from the usual one, which rests on the sound waves.", "The dispersion's lines are in the reciprocal axes of the conventional cell, and run from Γ up to the wave that doubles the primitive cell. A point with * is interpolated, which is least sure for the lowest branches, and can make a real mode imaginary. At ζ = 0 the longitudinal modes have their shift for that direction.", "Wavevectors q are in the reciprocal axes of the conventional cell.", "The remaining notes are on the crystal's structure and ground state.", "r²SCAN puts Cu's and Ag's filled d levels too high, so such a compound's gap is typically 0.6 to 1.1 eV too narrow, and can close."], "values": {"has_imaginary_modes": false, "highest_frequency_cm-1": 322, "optical_frequencies_at_gamma_cm-1": [62, 62, 68, 79, 79, 80, 135, 135, 149, 231, 238, 238, 271, 271, 273, 276, 298, 298, 301, 304, 306], "highest_longitudinal_frequency_at_gamma_cm-1": 322, "frequencies_at_zone_boundary_cm-1": {"q = (1/2, 1/2, 0)": [42, 44, 48, 50, 53, 59, 76, 77, 123, 127, 137, 139, 245, 248, 249, 250, 251, 276, 281, 295, 304, 304, 308, 311], "q = (0, 0, 1)": [48, 48, 56, 58, 58, 62, 62, 74, 109, 109, 144, 144, 248, 253, 253, 262, 262, 281, 290, 294, 295, 295, 312, 316], "q = (1/2, 0, 1/2)": [49, 53, 59, 61, 66, 67, 82, 82, 114, 114, 133, 136, 241, 252, 252, 268, 270, 275, 281, 285, 297, 304, 315, 318]}, "dispersion_cm-1": {"(ζ, 0, 0)": {"ζ = 0": [0, 0, 0, 62, 62, 68, 79, 79, 80, 135, 136, 149, 231, 238, 265, 271, 273, 276, 276, 298, 301, 304, 306, 313], "ζ = 1/4*": [32, 36, 56, 62, 65, 66, 74, 77, 82, 134, 134, 145, 235, 244, 258, 266, 273, 274, 283, 290, 299, 307, 312, 314], "ζ = 1/2*": [50, 53, 56, 57, 68, 73, 80, 82, 106, 125, 127, 139, 241, 252, 254, 264, 272, 275, 284, 286, 295, 304, 315, 317], "ζ = 3/4*": [51, 53, 57, 62, 64, 64, 69, 76, 113, 115, 135, 142, 242, 256, 257, 262, 263, 279, 283, 290, 295, 305, 309, 317], "ζ = 1": [48, 48, 56, 58, 58, 62, 62, 74, 109, 109, 144, 144, 248, 253, 253, 262, 262, 281, 290, 294, 295, 295, 312, 316]}, "(ζ, ζ, 0)": {"ζ = 0": [0, 0, 0, 62, 62, 68, 79, 79, 80, 135, 136, 149, 231, 238, 265, 271, 273, 276, 276, 298, 301, 304, 306, 313], "ζ = 1/8*": [19, 28, 44, 62, 64, 67, 74, 76, 82, 134, 135, 147, 233, 240, 261, 268, 272, 275, 282, 296, 297, 305, 308, 317], "ζ = 1/4*": [34, 52, 56, 61, 62, 69, 75, 79, 84, 132, 136, 143, 240, 244, 255, 262, 266, 274, 287, 290, 296, 307, 310, 318], "ζ = 3/8*": [42, 48, 52, 54, 62, 64, 70, 78, 108, 132, 138, 139, 245, 247, 250, 254, 256, 274, 284, 291, 302, 308, 310, 312], "ζ = 1/2": [42, 44, 48, 50, 53, 59, 76, 77, 123, 127, 137, 139, 245, 248, 249, 250, 251, 276, 281, 295, 304, 304, 308, 311]}, "(0, 0, ζ)": {"ζ = 0": [0, 0, 0, 62, 62, 68, 79, 79, 80, 135, 135, 149, 238, 238, 263, 271, 271, 273, 276, 298, 298, 304, 306, 322], "ζ = 1/4*": [17, 17, 31, 62, 62, 66, 76, 76, 79, 137, 137, 147, 240, 240, 260, 270, 270, 274, 279, 298, 298, 303, 307, 321], "ζ = 1/2*": [31, 31, 61, 61, 61, 62, 70, 70, 77, 139, 140, 140, 244, 244, 254, 267, 267, 276, 284, 297, 297, 300, 309, 319], "ζ = 3/4*": [43, 43, 58, 59, 59, 64, 64, 75, 87, 126, 143, 143, 249, 250, 250, 264, 264, 279, 288, 295, 295, 296, 311, 317], "ζ = 1": [48, 48, 56, 58, 58, 62, 62, 74, 109, 109, 144, 144, 248, 253, 253, 262, 262, 281, 290, 294, 295, 295, 312, 316]}}, "density_of_states": {"bin_width_cm-1": 20, "percent_of_modes": [0, 2, 13, 18, 3, 2, 11, 2, 0, 0, 0, 1, 14, 11, 10, 14, 0]}, "mean_frequency_cm-1": 181, "mean_frequency_by_element_cm-1": {"Cu": 105, "Cd": 99, "In": 123, "S": 255}, "debye_temperature_of_the_mean_frequency_K": 347, "widest_gap_cm-1": 82, "branch_groups": [{"branches": 12, "range_cm-1": [0, 149], "kinetic_energy_percent": {"Cd": 44, "Cu": 23, "In": 21, "S": 12}}, {"branches": 12, "range_cm-1": [231, 322], "kinetic_energy_percent": {"S": 88}}], "zero_point_energy_meV_per_atom": 33.6, "vibrational_free_energy_meV_per_atom": {"50 K": 33, "100 K": 28, "200 K": 7, "298 K": -24, "600 K": -162, "1000 K": -404}, "vibrational_entropy_J_per_K_mol_atoms": {"50 K": 5.5, "100 K": 13.4, "200 K": 26.0, "298 K": 34.8, "600 K": 51.5, "1000 K": 64.1}, "isochoric_heat_capacity_J_per_K_mol_atoms": {"50 K": 8.3, "100 K": 14.8, "200 K": 21.1, "298 K": 23.0, "600 K": 24.4, "1000 K": 24.8}, "isochoric_specific_heat_at_298_K_J_per_g_K": 0.347, "mean_on_site_force_constant_N_per_m": {"Cu": 52, "Cd": 96, "In": 151, "S": 133}, "rms_displacement_along_one_axis_at_298_K_Å": {"Cu": 0.138, "Cd": 0.124, "In": 0.109, "S": 0.107}, "rms_displacement_along_one_axis_at_0_K_Å": {"Cu": 0.056, "Cd": 0.046, "In": 0.042, "S": 0.052}, "rms_displacement_by_axis_at_298_K_Å": {"Cu": {"c": 0.139, "perpendicular to c": 0.138}, "Cd": {"c": 0.121, "perpendicular to c": 0.126}, "In": {"c": 0.107, "perpendicular to c": 0.109}, "S": {"c": 0.106, "perpendicular to c": 0.107}}}, "structure": {"cell": {"a": 5.68, "c": 11.516}, "sites": [["Cu", "2a", 0, 0, 0], ["Cd", "4d", 0, 0.5, 0.25], ["In", "2b", 0, 0, 0.5], ["S", "8i", 0.2372, 0.2372, 0.1152]], "relaxed_in": "r²SCAN", "starting_structure": "a calculated one, made by putting other elements into a structure from the Materials Project or the Crystallography Open Database and relaxing it with the learned potential PET-OMat"}, "ground_state": {"method": "r²SCAN", "program": "dft", "energy_above_hull_meV_per_atom": 11, "magnetic_order": "none"}, "notes_on_the_results": {"notes": ["The zone's boundary is listed only where a wave doubles the cell. The softest mode there has 53% of its kinetic energy on Cd, 28% on In and 18% on S."]}, "run_times": {"this_property": ["r²SCAN single point (8 atoms, 288 k-points): 32 s on 4 vCPUs (AMD EPYC).", "r²SCAN single point, 34 runs: from 10 s (8 atoms, 288 k-points) to 37 s (16 atoms, 144 k-points) on 16 vCPUs, summing to 13 min.", "r²SCAN DFPT permittivity and Born charges with their ground state (8 atoms, 200 k-points, further k-points of its own for the field's response): 27 s on 16 vCPUs (AMD EPYC).", "phonopy, phonon spectrum and thermal properties from given force constants (8 atoms): 2 s on 4 vCPUs (AMD EPYC).", "phonopy, phonon density of states from given force constants (8 atoms): 2 s on 4 vCPUs (AMD EPYC).", "phonopy, phonon dispersion from given force constants (8 atoms): 2 s on 4 vCPUs (AMD EPYC).", "Together these used 3.6 vCPU-hours."]}}